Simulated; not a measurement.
{"formula": "Co4B6O13", "space_group": "I-43m", "property": "surface energy and band edges", "of": {"face": "(1 0 0)", "terminations": ["2 O, with B4O at 0.62 Å beneath it as cut", "4 O, with 2 Co at 0.09 Å beneath it as cut"]}, "method": {"name": "r²SCAN+U (U = 2.3 eV on Co) on a slab", "program": "dft"}, "notes": ["The slab's two sides differ, so its energy and stress are their means, and any pair of numbers is in the order of the terminations.", "With a U, the d or f electrons at a face may have several states, and no other was sought.", "The slab is bare and stoichiometric. A learned potential (PET-OMat) chose its cut.", "The remaining notes are on the crystal's structure and ground state.", "In our tests on oxides, the gap in r²SCAN with a U missed measured ones by 0.5 eV on average, and was about as often too wide as too narrow.", "r²SCAN+U can choose the wrong magnetic order, or give one to a crystal that really has none."], "caution": "Some of these results are doubtful; see the notes after them.", "structure": {"cell": {"a": 7.488}, "sites": [["Co", "8c", 0.1536, 0.1536, 0.1536], ["B", "12d", 0.25, 0.5, 0], ["O", "2a", 0, 0, 0], ["O", "24g", 0.1409, 0.1409, 0.4171]], "relaxed_in": "r²SCAN+U (U = 2.3 eV on Co)", "starting_structure": "a measured one from the Crystallography Open Database", "slab": {"atoms": 115, "thickness_A": 18.7, "surface_cell": {"a": 7.49, "b": 7.49, "gamma": 90.0}}}, "values": {"mean_surface_energy_J_per_m2": null, "ionisation_energy_eV": null, "electron_affinity_eV": null}, "ground_state": {"method": "r²SCAN+U", "program": "dft", "energy_above_hull_meV_per_atom": 0, "magnetic_order": "antiferromagnetic"}, "notes_on_the_results": {"notes": ["As cut, the slab has an electric field inside, from a polar cut or from charge that passes between its sides, and it wasn't relaxed. Another termination of this face needn't have one. Such a field tilts a slab's levels, and makes its energy depend on its thickness. So its figures are unreliable, and none is given as a value.", "The cut breaks 7.1 B–O (1.47 Å) and 7.1 Co–O (1.98 to 1.99 Å) bonds per nm², for the two new faces together."], "on_the_method": {"known_error": "None applies, since it gives no value."}}, "run_times": {"this_property": ["The learned potential PET-OMat, first guess at the structure, which DFT may not use (23 atoms): 10 s on 4 vCPUs (AMD EPYC).", "The learned potential PET-OMat, screening and relaxations of candidate slabs, 6 runs: from 17 s (at most 96 atoms) to 5.4 min (at most 200 atoms, 4 faces) on 16 vCPUs, summing to 18 min.", "r²SCAN+U single point, 17 runs (spin-polarised): from 26 s (69 atoms, 4 k-points, cell with vacuum) to 11 min (184 atoms, 6 k-points, cell with vacuum) on 16 vCPUs, summing to 62 min.", "r²SCAN+U single point, 4 runs (23 atoms, spin-polarised): from 43 s (66 k-points) to 94 s (80 k-points) on 4 vCPUs (AMD EPYC), summing to 3.9 min.", "r²SCAN+U single point, 2 runs (spin-polarised, cell with vacuum): 19 min (115 atoms, 64 k-points) and 21 min (138 atoms, 54 k-points) on 32 vCPUs (AMD EPYC).", "r²SCAN+U single point, with its SCF unconverged, 2 runs (138 atoms, 45 k-points, spin-polarised, cell with vacuum): 3.1 to 6.1 h each on 32 vCPUs (Intel Xeon).", "r²SCAN+U single point, out of memory (138 atoms, 45 k-points, spin-polarised, cell with vacuum): 28 s on 32 vCPUs (AMD EPYC).", "r²SCAN+U relaxation in a fixed cell, 10 runs (spin-polarised): from 27 s (23 atoms, 66 k-points, 5 steps) to 14 min (184 atoms, 6 k-points, cell with vacuum, 8 steps) on 16 vCPUs, summing to 52 min.", "r²SCAN+U single point with band energies, 3 runs (spin-polarised, cell with vacuum): from 2.3 min (69 atoms, 16 k-points, bands at 20 k-points) to 30 min (184 atoms, 12 k-points, bands at 17 k-points) on 16 vCPUs (AMD EPYC), summing to 38 min.", "r²SCAN+U single point with band energies, 2 runs (23 atoms, bands at 1 k-point, spin-polarised): 27 s (3×3×3 k-mesh) and 31 s (32 k-points) on 4 vCPUs (AMD EPYC).", "HSE06 single point with band energies (23 atoms, 3×3×3 k-mesh, bands at 4 k-points, spin-polarised): 69 s on 16 vCPUs (AMD EPYC).", "HSE06 single point, 2 runs (4 k-points, spin-polarised, cell with vacuum): 44 min (46 atoms) and 2.6 h (69 atoms) on 16 vCPUs (AMD EPYC).", "HSE06 single point, with its SCF unconverged (115 atoms, 6 k-points, spin-polarised, cell with vacuum): 27 min on 32 vCPUs (AMD EPYC).", "HSE06 single point, unfinished (115 atoms, 6 k-points, spin-polarised, cell with vacuum): 20 h on 32 vCPUs (AMD EPYC).", "Together these used 1067 vCPU-hours.", "These runs were for 6 cuts of its faces together."]}}